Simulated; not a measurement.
{"material": "amorphous Si₇₀La₂₅Zr₅ oxide", "nominal_atomic_percent": {"La": 8.7, "O": 65.22, "Si": 24.35, "Zr": 1.74}, "how_its_cells_were_made": "The learned potential PET-MAD-S 1.6 cooled 6 melts of about 99 atoms (starting temperature 4000 to 4500 K) at 87 to 99 K/ps, with its pressure corrected to DFT's, to 45% of their starting temperature, and then to 300 K in a few ps. VASP, in r²SCAN+rVV10 without spin, then relaxed each glass's atoms and volume at 0 K. Springs kept the hot anions from pairing. So fast a quench leaves more disorder than a real glass has, and the composition may really crystallise or unmix.", "cell": "Number 2 of 6. One cell's values scatter about the glass's.", "atoms_in_the_cell": {"La": 10, "O": 67, "Si": 25, "Zr": 1}, "structure": {"method": "A learned potential's quench, last relaxed in r²SCAN+rVV10 by our DFT code.", "cubic_cell_side_angstrom": 11.359, "positions_angstrom": {"La": [[5.26, 5.45, 4.12], [1.53, 5.07, 1.82], [10.45, 0.23, 8.56], [5.17, 10.68, 0.08], [1.43, 6.95, 5.01], [7.7, 2.21, 6.01], [2.12, 2.8, 4.97], [7.37, 10.06, 3.82], [10.69, 8.27, 1.83], [0.46, 0.69, 1.8]], "O": [[5.24, 0.67, 3.55], [5.5, 8.8, 10.29], [3.34, 8.26, 8.89], [0.06, 9.14, 4.35], [4.84, 8.23, 6.74], [0.53, 0.67, 10.7], [2.29, 2.09, 2.68], [3.89, 5.92, 2.19], [8.85, 5.23, 5.49], [3.56, 1.85, 7.7], [9.88, 10.58, 1.39], [9.59, 9.5, 8.48], [11.02, 7.5, 9.28], [2.96, 1.06, 0.49], [8.29, 8.44, 2.45], [1.3, 9.79, 1.36], [6.06, 7.17, 1.55], [8.71, 0.49, 10.69], [7.69, 2.75, 9.88], [8.58, 6.66, 0.74], [9.41, 3.79, 3.41], [5.02, 9.9, 4.78], [6.3, 7.74, 4.46], [8.79, 9.04, 5.22], [3.83, 8.64, 1.64], [1.52, 0.2, 7.31], [2.91, 0.05, 9.56], [5.26, 6.46, 8.79], [8.92, 0.57, 4.56], [10.72, 10.68, 6.14], [2.88, 3.72, 0.66], [8.69, 4.19, 7.88], [2.09, 2.52, 9.74], [2.05, 6.21, 7.07], [3.77, 4.34, 8.71], [3.74, 7.4, 4.52], [1.7, 4.8, 4.15], [7.49, 5.25, 10.16], [0.36, 0.85, 4.4], [4.03, 6.83, 11.09], [10.99, 5.21, 7.01], [2.29, 9.01, 6.43], [9.13, 1.61, 1.74], [8.99, 6.81, 7.74], [10.88, 8.12, 6.66], [6.21, 4.07, 8.1], [8.7, 4.06, 0.9], [10.4, 6.32, 3.47], [10.2, 1.84, 6.46], [6.12, 0.61, 9.96], [7.77, 5.85, 3.13], [8.22, 0.92, 8.17], [7.21, 11.05, 1.42], [1.01, 5.28, 9.36], [0.38, 6.64, 0.32], [4.03, 10.5, 7.54], [4.81, 5.24, 6.33], [11.19, 3.14, 1.59], [1.57, 7.57, 2.61], [1.64, 3.62, 7.43], [3.24, 0.49, 5.32], [2.5, 9.94, 3.61], [6.75, 2.93, 3.87], [4.27, 3.15, 4.22], [10.01, 5.27, 10.32], [5.97, 0.73, 5.97], [4.9, 2.39, 1.78]], "Si": [[10.3, 9.17, 5.54], [4.81, 0.14, 5.06], [9.19, 5.35, 3.86], [2.05, 1.08, 10.46], [9.62, 3.17, 1.89], [3.29, 2.42, 1.44], [9.38, 5.41, 7.03], [10.33, 0.75, 5.3], [7.51, 4.09, 9.04], [8.69, 5.29, 11.23], [4.95, 8.28, 5.12], [7.58, 1.14, 9.63], [3.01, 0.32, 7.94], [1.1, 5.17, 7.74], [10.05, 8.03, 8.1], [3.58, 8.93, 7.44], [2.83, 3.1, 8.45], [4.59, 7.59, 9.75], [2.34, 8.97, 2.31], [4.43, 7.1, 1.28], [4.96, 5.14, 7.91], [8.67, 0.21, 0.97], [5.36, 2.3, 3.36], [11.34, 6.21, 10.19], [7.6, 7.07, 2.02]], "Zr": [[1.6, 10.54, 5.29]]}}, "density": {"method": "The volume that VASP's r²SCAN+rVV10 gave after the learned potential's quench.", "known_error": "It was 4% from the measured density (root mean square) in 45 oxide glasses and dense films.", "g_per_cm3": 3.69}, "thermal_conductivity": {"method": "Calculated by the harmonic theory of Allen and Feldman, in r²SCAN+rVV10 without spin, by our plane-wave PAW DFT code. That relaxed the cell's atoms again at its volume, to 0.003 eV/Å, and found its force constants by perturbation theory, at 500 eV and Γ. They were interpolated to 4×4×4 wavevectors, with the long-ranged forces of the Born charges. A mode's diffusivity sums its couplings to the others by the heat flux, and we gave that sum's delta function a Gaussian's standard deviation of 1.3 meV, which is four spacings of the lower half of the modes. The modes have Bose–Einstein statistics, and the structure is frozen at every temperature. Anharmonicity, the long free paths of sound waves, any electrons' heat and a film's interfaces are left out.", "known_error": "It usually reads low, and it failed its check on films. For about 55 bulk oxide glasses at room temperature, it gave a median 0.8 of the measured value, and 0.65 to 1.1 for eight in ten. About a quarter of those were measured as diffusivities, which we multiplied by our own heat capacities. For 19 oxide and nitride films the median was 0.8 too, but that range was 0.5 to 1.6, and it predicted the changes between one laboratory's films no better than assuming none. In–Zn and In–Ga–Zn oxides read 0.45 to 0.75, and no oxide of Hf or Zr could be checked. Other temperatures are nearly unchecked, and the cold values can be much lower still, as Si₃N₄'s was at 100 K.", "at_300_k_w_per_m_k": 0.65, "along_x_y_and_z_at_300_k_w_per_m_k": [0.567, 0.643, 0.74], "by_temperature_w_per_m_k": {"100 K": 0.341, "150 K": 0.459, "200 K": 0.543, "250 K": 0.604, "300 K": 0.65, "400 K": 0.715, "500 K": 0.755, "600 K": 0.781}}, "dielectric_response": {"method": "Perturbation theory in r²SCAN+rVV10 by our DFT code, on a shifted 2×2×2 mesh, with the ions' part from the harmonic modes at Γ. One soft mode can dominate that part in a cell.", "known_error": "These weren't themselves checked against measurements. In 356 oxide cells both constants were a median 2% above those of a method in VASP, whose static constant erred by about 25% against measured oxides. That one was 1.6 to 1.8 times too high for five of nine films with much La or Zr, and only 0.4 to 0.6 of the four highest measured constants, those of Nb₂O₅, SrTa₂O₆, LaLuO₃ and a bismuth borate.", "electronic_dielectric_constant": 2.82, "static_dielectric_constant": 8.72, "mean_born_charges_e": {"La": 3.89, "O": -1.86, "Si": 3.25, "Zr": 4.53}}, "run_times": ["r²SCAN+rVV10 relaxation, perturbation theory with a field and Allen–Feldman sums in our DFT code (103 atoms): 579 s on 16 vCPUs (AMD EPYC)."]}